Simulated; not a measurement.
{"formula": "Ca2Al2O5", "space_group": "Fmmm", "property": "electronic permittivity and Born charges", "method": {"name": "HSE06 perturbation theory, with the ions held, on the structure from r²SCAN", "program": "dft", "known_error": "In our tests of HSE06 on 19 crystals without moments, the electronic permittivity was typically 2% from the measured one, and at worst 35% too low."}, "notes": ["Those differ slightly, which adds to the error of any difference between the runs, and can by itself fail a check.", "The indices and the reflectance, at normal incidence, hold well below the gap and above the vibrations, and the polarisability is by Clausius and Mossotti's relation. A single permittivity is a mean over directions, and the single index and the reflectance follow from the mean electronic permittivity. The principal indices are listed lowest first, and the birefringence is their spread.", "Tensors have x along a and y in the plane of a and b, and a Born tensor is that of the atom at its site's listed position, with a row for each direction of the field. An element's sites are numbered in the structure's order.", "The structure's stability wasn't tested in HSE06.", "The remaining notes are on the crystal's structure and ground state.", "The crystal lies 28 meV per atom above another structure of this formula, a measured one (COD 9002389) in space group Ima2.", "The gap in r²SCAN is typically 20 to 30% too narrow, by our tests."], "caution": "Some of these results are doubtful; see the notes after them.", "values": {"electronic_permittivity": 3.09, "refractive_index": 1.76, "principal_refractive_indices": [1.748, 1.755, 1.77], "birefringence": 0.022, "reflectance_below_the_gap": 0.075, "electronic_polarisability_Å3_per_formula_unit": 10.0, "electronic_permittivity_tensor": [[3.06, 0, 0], [0, 3.08, 0], [0, 0, 3.13]], "born_charges_e": [{"site": "Ca", "mean": 2.36, "tensor": [[2.32, 0, 0], [0, 2.43, -0.11], [0, -0.05, 2.34]]}, {"site": "Al1", "mean": 2.99, "tensor": [[3.01, 0, -0.05], [0, 3.03, 0], [0.13, 0, 2.94]]}, {"site": "Al2", "mean": 2.52, "tensor": [[2.59, 0, 0], [0, 2.12, 0], [0, 0, 2.86]]}, {"site": "O1", "mean": -2.12, "tensor": [[-2.1, 0, 0], [0, -2.51, 0], [0, 0, -1.75]]}, {"site": "O2", "mean": -1.99, "tensor": [[-1.91, 0, 0], [0, -1.92, 0], [0, 0, -2.12]]}, {"site": "O3", "mean": -2.1, "tensor": [[-2.47, 0, 0], [0, -2.08, 0], [0, 0, -1.77]]}, {"site": "O4", "mean": -2.01, "tensor": [[-1.87, 0, 0.3], [0, -1.75, 0], [0.29, 0, -2.42]]}]}, "structure": {"cell": {"a": 7.439, "b": 7.616, "c": 14.447}, "sites": [["Ca", "16m", 0, 0.227, 0.1437], ["Al", "8d", 0.25, 0, 0.25], ["Al", "8g", 0.3232, 0, 0], ["O", "8f", 0.25, 0.25, 0.25], ["O", "8h", 0, 0.3356, 0], ["O", "8i", 0, 0, 0.2619], ["O", "16n", 0.2185, 0, 0.1082]], "relaxed_in": "r²SCAN", "starting_structure": "a calculated one from the Alexandria database"}, "ground_state": {"method": "r²SCAN", "program": "dft", "energy_above_hull_meV_per_atom": 28, "magnetic_order": "none"}, "notes_on_the_results": {"notes": ["The field's k-mesh was a little too coarse. So HSE06's response is corrected by two thirds of the change that r²SCAN shows from that mesh to a converged one, since HSE06's electronic permittivity changed by about that share in our tests. Uncorrected, the mean electronic permittivity is 3.08."]}, "run_times": {"this_property": ["HSE06 single point (18 atoms, 12 k-points): 8 s on 16 vCPUs (AMD EPYC).", "HSE06 DFPT permittivity and Born charges with their ground state (18 atoms, 12 k-points): 5.3 min on 16 vCPUs (AMD EPYC).", "r²SCAN DFPT permittivity and Born charges with their ground state (18 atoms, 12 k-points): 60 s on 4 vCPUs (AMD EPYC).", "r²SCAN DFPT permittivity and Born charges with their ground state (18 atoms, 45 k-points, further k-points of its own for the field's response): 13 s on 16 vCPUs (AMD EPYC).", "Together these used 95 vCPU-minutes."]}}